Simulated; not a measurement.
{"material": "amorphous SiO₂/largely crystalline HfO₂ with an oxide layer of 50% Ce and 50% Dy", "family": "dipole layers between amorphous silica and largely crystalline hafnia", "design": {"dopant": "Ce", "codopant": "Dy", "share": 50}, "added_cations_1e14_per_cm2": {"Ce": 3.63, "Dy": 3.63}, "method": "Learned potentials made this structure. NEP89 quenched the two films, and PET-MAD relaxed them, and then, with every mass set to 25 u, melted the middle of the stack at 5000 K, held it at 3200 K for 4.5 ps, cooled it to 1400 K in 9 ps and then to 100 K, and relaxed it. r²SCAN in our DFT code at 500 eV (PAW, Γ point, dipole correction) then relaxed it for up to 12 steps, towards 0.12 eV/Å. Atoms tagged 0 stayed where the potentials put them, and those tagged 2 moved as one body. The undoped stacks' and crystalline oxides' values were calculated beforehand in our DFT code, with the same PAW files. A threshold shift is the vacuum step of a blank, which is the same stack with a layer of HfO₂, less this stack's. The learned potential is poor for open 4f shells, so it melted Y in place of Dy, and only the DFT relaxation tells the two apart. There Dy is trivalent, with its 4f electrons held in the core, so their levels are left out of the gap.", "check_against_measurements": "This method missed its check: for six elements, differences between mean shifts were 0.32 V off, where 0.25 was allowed and predicting no change gives 0.44. That supports a large change's direction, and not its size. The other quantities are unchecked. No measured shift was compared for Ce. Measured with Dy alone, in other stacks: about −0.25 V from a 1 nm cap, of which an unknown share reached the interface (Van Elshocht et al., Journal of Vacuum Science and Technology B 27, 209, 2009).", "limits": "There is no silicon channel, gate metal or fixed charge, and the layer was put at the interface by hand. The potentials have no explicit long-range electrostatics. PET-MAD's energies favour large dipoles more than r²SCAN's do, so it probably exaggerates differences between layers. The slab's free faces can set its gap. The melt's height is fixed by an assumed volume for each oxide, which the added thickness mostly repeats.", "note": "This is one small glass. Its step scatters from glass to glass by 0.6 to 1.2 V, depending on the layer, so only the mean of many is a prediction. A state's shares are as our DFT code divides it among the atoms, and another division would give other shares.", "caution": "Some of these results are doubtful; see the notes after them.", "zero_of_the_shifts": "The blank only adds HfO₂ to HfO₂, which should shift nothing, yet its vacuum step lies 0.26 ± 0.05 V from that of the stack with no layer, for an unknown cause. So the zero of these shifts is unsure by about that much, and those from the blank were mostly more negative than the measured ones.", "threshold_shift_of_all_cells_V": {"mean": -0.493, "standard_error": 0.064, "cells": 121, "mean_from_the_stack_with_no_layer": -0.224}, "r2SCAN": {"vacuum_step_hafnia_less_silica_eV": -1.775, "slab_gap_eV": 1.689, "highest_filled_state_shares": {"O": 0.95, "Si": 0.03, "Hf": 0.0, "Ce": 0.0, "Dy": 0.01}, "lowest_empty_state_shares": {"O": 0.03, "Si": 0.0, "Hf": 0.0, "Ce": 0.97, "Dy": 0.0}, "threshold_shift_V": 0.604, "largest_force_left_eV_per_angstrom": 0.096, "dopants": {"Ce": {"effective_coordination_number": 4.51, "oxygen_bond_angstrom": 2.214, "share_of_its_oxygens_on_Si": 0.5, "share_of_its_oxygens_on_Hf": 0.4}, "Dy": {"effective_coordination_number": 5.51, "oxygen_bond_angstrom": 2.271, "share_of_its_oxygens_on_Si": 0.45, "share_of_its_oxygens_on_Hf": 0.35}}, "Si_O_Si_bridges": 41, "oxygens_on_one_Si": 14, "O_O_bonds": 0}, "structure_from_the_learned_potentials": {"cell_angstrom": [10.5, 10.5, 29.0], "elements": "O O O O O Si Si O O O O O O O Si O O Si O O O Si Si Si Si O O Si O O O Si O Si O O O O O O O Si O O O Si O Si O O Si Si O O Si O Si O O Si Si O O O Si O Si O O Si O Si Hf Hf Hf Hf Hf O O O O Hf O O Hf O Hf Hf Hf O O O O Hf O Hf O O O O O O O O O O O O O O O Hf Hf O Hf O Hf O O O Hf O Hf O O O O Hf O Hf O Hf Hf Hf O O O O O O O O O Hf O Ce O Ce Dy O O O O O Dy Dy Ce O O O Dy O O Ce O O", "tags": "1110111100111110000111101000101100000110110110000100000100101100011000012121212121222121221112221112222122112112122122121111221111112122122122111111111111111111111111", "positions_angstrom": [[1.059, 5.008, 12.337], [2.62, 8.328, 10.631], [2.212, 4.764, 9.907], [6.349, 4.383, 5.636], [7.033, 8.912, 9.235], [3.848, 8.624, 11.709], [1.967, 4.1, 11.34], [4.97, 7.496, 11.407], [3.03, 7.819, 5.988], [0.044, 4.913, 8.366], [10.361, 0.509, 9.664], [9.428, 1.69, 11.861], [7.824, 9.803, 11.701], [5.892, 5.064, 11.448], [3.506, 0.864, 10.846], [4.617, 9.996, 6.156], [5.6, 1.878, 5.642], [1.66, 4.864, 8.422], [2.139, 3.711, 7.39], [3.434, 4.016, 12.019], [7.573, 7.237, 11.258], [10.199, 1.912, 10.46], [2.498, 9.182, 9.261], [7.954, 4.515, 5.9], [6.138, 6.542, 10.827], [3.749, 8.804, 8.337], [10.024, 2.492, 7.322], [2.183, 3.877, 5.769], [6.665, 2.517, 9.933], [4.959, 3.397, 7.715], [1.672, 3.315, 14.177], [1.036, 4.805, 13.976], [3.728, 3.622, 5.339], [8.817, 10.15, 6.036], [9.662, 0.844, 5.304], [1.021, 2.878, 5.174], [1.15, 9.013, 8.335], [2.797, 1.251, 12.245], [6.249, 6.485, 9.19], [2.187, 6.271, 7.827], [10.006, 4.715, 14.584], [5.012, 4.143, 12.466], [5.723, 0.973, 8.115], [9.483, 8.57, 9.9], [2.505, 0.227, 9.729], [6.803, 7.678, 8.187], [1.872, 5.429, 5.361], [10.202, 9.527, 8.818], [5.679, 7.827, 7.018], [4.52, 10.109, 11.273], [5.149, 3.364, 6.088], [10.038, 2.383, 5.694], [9.385, 9.998, 7.537], [8.171, 4.303, 7.515], [5.798, 0.552, 6.532], [1.096, 2.693, 11.01], [9.48, 3.697, 8.264], [8.848, 3.365, 5.154], [7.605, 1.02, 14.054], [4.233, 8.568, 6.823], [7.979, 8.676, 10.57], [9.335, 3.043, 9.704], [7.244, 10.468, 6.153], [8.555, 5.945, 5.383], [9.135, 7.288, 6.103], [1.569, 6.089, 14.84], [5.421, 2.338, 8.952], [8.223, 7.359, 7.462], [0.26, 7.228, 6.28], [1.817, 6.752, 6.316], [8.934, 8.699, 5.301], [6.964, 1.167, 15.556], [0.955, 1.286, 23.41], [5.044, 4.921, 19.742], [3.549, 3.036, 22.325], [10.367, 8.255, 19.645], [8.797, 6.536, 22.302], [4.145, 3.048, 20.039], [2.433, 4.784, 22.03], [3.764, 6.513, 20.244], [7.678, 4.787, 22.017], [0.075, 1.256, 19.601], [4.92, 3.04, 23.798], [7.362, 10.03, 23.835], [6.214, 1.284, 23.421], [9.084, 10.034, 20.119], [3.55, 6.538, 22.322], [7.755, 6.425, 18.438], [8.795, 10.036, 22.301], [2.106, 3.033, 23.846], [3.685, 8.208, 18.375], [1.074, 6.527, 20.036], [6.705, 1.574, 18.754], [6.214, 4.786, 23.418], [10.164, 3.035, 23.777], [0.959, 4.783, 23.412], [1.085, 9.915, 19.75], [9.006, 3.111, 20.085], [7.455, 6.137, 16.496], [4.959, 1.292, 21.84], [4.96, 8.286, 21.838], [7.363, 6.536, 23.833], [2.105, 6.536, 23.839], [3.758, 10.018, 20.181], [7.679, 8.285, 22.014], [10.206, 1.289, 21.82], [6.344, 9.971, 19.994], [6.259, 6.666, 19.752], [10.207, 8.29, 21.822], [7.727, 10.463, 16.388], [1.359, 1.169, 17.956], [6.216, 8.283, 23.417], [2.537, 10.005, 18.208], [7.362, 3.037, 23.835], [0.958, 8.287, 23.41], [3.895, 5.088, 18.118], [3.548, 10.039, 22.321], [4.918, 10.039, 23.793], [10.418, 10.043, 13.77], [2.104, 10.036, 23.842], [8.004, 2.973, 18.149], [9.047, 6.453, 20.138], [5.051, 1.134, 19.752], [6.194, 8.742, 17.835], [10.165, 6.537, 23.776], [4.919, 6.537, 23.798], [9.14, 4.822, 18.068], [5.128, 8.365, 19.723], [1.108, 8.033, 17.907], [2.438, 6.578, 18.566], [3.915, 1.03, 18.139], [10.474, 4.74, 19.68], [8.796, 3.037, 22.302], [7.775, 10.126, 18.474], [2.431, 1.288, 22.027], [10.207, 4.784, 21.824], [3.896, 3.248, 16.134], [2.434, 8.29, 22.029], [4.957, 4.79, 21.839], [1.226, 5.039, 17.88], [10.163, 10.042, 23.775], [7.678, 1.285, 22.024], [9.171, 1.274, 18.163], [5.177, 8.907, 16.087], [1.11, 3.059, 19.752], [8.434, 9.318, 14.163], [2.192, 0.715, 14.721], [10.148, 6.136, 16.142], [7.184, 1.463, 11.778], [5.506, 2.604, 12.672], [5.394, 0.643, 15.493], [7.224, 2.638, 16.246], [9.993, 7.944, 15.246], [5.058, 4.729, 13.98], [2.664, 3.004, 18.007], [0.763, 1.495, 13.222], [5.436, 5.101, 16.056], [4.168, 2.082, 9.999], [6.573, 4.444, 18.524], [6.553, 8.657, 14.617], [1.718, 8.901, 14.66], [3.237, 8.636, 13.182], [4.672, 6.976, 15.982], [3.75, 2.001, 14.44], [8.806, 8.229, 18.26], [3.166, 9.41, 16.27]]}, "structure_after_r2SCAN": {"cell_angstrom": [10.5, 10.5, 29.0], "elements": "O O O O O Si Si O O O O O O O Si O O Si O O O Si Si Si Si O O Si O O O Si O Si O O O O O O O Si O O O Si O Si O O Si Si O O Si O Si O O Si Si O O O Si O Si O O Si O Si Hf Hf Hf Hf Hf O O O O Hf O O Hf O Hf Hf Hf O O O O Hf O Hf O O O O O O O O O O O O O O O Hf Hf O Hf O Hf O O O Hf O Hf O O O O Hf O Hf O Hf Hf Hf O O O O O O O O O Hf O Ce O Ce Dy O O O O O Dy Dy Ce O O O Dy O O Ce O O", "tags": "1110111100111110000111101000101100000110110110000100000100101100011000012121212121222121221112221112222122112112122122121111221111112122122122111111111111111111111111", "positions_angstrom": [[1.143, 4.887, 12.318], [2.631, 8.313, 10.633], [2.242, 4.743, 9.889], [6.349, 4.383, 5.636], [7.019, 8.906, 9.23], [3.916, 8.564, 11.651], [2.036, 4.011, 11.289], [5.002, 7.414, 11.332], [3.03, 7.819, 5.988], [0.044, 4.913, 8.366], [10.36, 0.484, 9.666], [9.493, 1.684, 11.847], [7.872, 9.765, 11.624], [5.957, 4.982, 11.381], [3.56, 0.804, 10.79], [4.617, 9.996, 6.156], [5.6, 1.878, 5.642], [1.66, 4.864, 8.422], [2.139, 3.711, 7.39], [3.514, 3.903, 11.923], [7.608, 7.191, 11.221], [10.246, 1.9, 10.436], [2.494, 9.159, 9.252], [7.954, 4.515, 5.9], [6.184, 6.469, 10.78], [3.749, 8.804, 8.337], [10.024, 2.492, 7.322], [2.183, 3.877, 5.769], [6.7, 2.534, 9.892], [4.959, 3.397, 7.715], [1.816, 3.155, 14.121], [1.142, 4.626, 13.944], [3.728, 3.622, 5.339], [8.817, 10.15, 6.036], [9.662, 0.844, 5.304], [1.021, 2.878, 5.174], [1.15, 9.013, 8.335], [2.844, 1.156, 12.199], [6.286, 6.447, 9.152], [2.187, 6.271, 7.827], [10.107, 4.498, 14.522], [5.075, 4.035, 12.375], [5.723, 0.973, 8.115], [9.5, 8.52, 9.866], [2.52, 0.206, 9.702], [6.803, 7.678, 8.187], [1.872, 5.429, 5.361], [10.202, 9.527, 8.818], [5.679, 7.827, 7.018], [4.57, 10.048, 11.207], [5.149, 3.364, 6.088], [10.038, 2.383, 5.694], [9.385, 9.998, 7.537], [8.171, 4.303, 7.515], [5.798, 0.552, 6.532], [1.177, 2.61, 10.944], [9.48, 3.697, 8.264], [8.848, 3.365, 5.154], [7.704, 0.827, 13.899], [4.233, 8.568, 6.823], [8.0, 8.623, 10.515], [9.363, 3.034, 9.708], [7.244, 10.468, 6.153], [8.555, 5.945, 5.383], [9.135, 7.288, 6.103], [1.644, 5.925, 14.802], [5.444, 2.344, 8.933], [8.223, 7.359, 7.462], [0.26, 7.228, 6.28], [1.817, 6.752, 6.316], [8.934, 8.699, 5.301], [7.054, 0.885, 15.39], [1.086, 0.894, 23.208], [5.164, 4.563, 19.561], [3.68, 2.644, 22.124], [10.435, 7.837, 19.424], [8.928, 6.144, 22.1], [4.27, 2.685, 19.84], [2.564, 4.392, 21.828], [3.871, 6.121, 20.046], [7.809, 4.395, 21.816], [0.193, 0.838, 19.405], [5.051, 2.648, 23.597], [7.493, 9.638, 23.634], [6.345, 0.892, 23.22], [9.21, 9.657, 19.914], [3.681, 6.146, 22.121], [7.898, 5.943, 18.332], [8.926, 9.644, 22.099], [2.237, 2.641, 23.645], [3.593, 7.864, 18.254], [1.198, 6.137, 19.868], [6.872, 1.204, 18.599], [6.346, 4.394, 23.217], [10.295, 2.643, 23.575], [1.09, 4.391, 23.21], [1.189, 9.455, 19.398], [9.156, 2.69, 19.893], [7.632, 5.802, 16.368], [5.09, 0.9, 21.638], [5.091, 7.894, 21.637], [7.494, 6.144, 23.631], [2.236, 6.144, 23.637], [3.877, 9.7, 19.97], [7.81, 7.893, 21.813], [10.337, 0.897, 21.619], [6.46, 9.57, 19.826], [6.323, 6.347, 19.464], [10.338, 7.898, 21.62], [7.825, 10.164, 16.181], [1.498, 0.861, 17.773], [6.347, 7.891, 23.215], [2.737, 9.767, 17.993], [7.494, 2.645, 23.633], [1.089, 7.895, 23.208], [4.072, 4.759, 17.909], [3.679, 9.647, 22.12], [5.05, 9.647, 23.592], [10.54, 9.852, 13.512], [2.235, 9.644, 23.641], [8.179, 2.589, 17.966], [9.178, 6.046, 19.955], [5.215, 0.775, 19.572], [6.098, 8.616, 17.592], [10.296, 6.145, 23.575], [5.05, 6.145, 23.597], [9.319, 4.405, 17.889], [5.162, 8.014, 19.486], [0.947, 7.328, 17.604], [2.505, 6.157, 18.36], [4.097, 0.735, 17.936], [10.653, 4.295, 19.51], [8.927, 2.645, 22.1], [7.847, 9.756, 18.275], [2.562, 0.896, 21.825], [10.338, 4.392, 21.622], [4.104, 2.964, 15.992], [2.565, 7.898, 21.827], [5.088, 4.398, 21.638], [1.421, 4.5, 17.801], [10.294, 9.65, 23.574], [7.809, 0.893, 21.822], [9.316, 0.883, 17.943], [5.249, 8.629, 15.777], [1.26, 2.613, 19.658], [8.536, 9.128, 13.93], [2.212, 0.514, 14.662], [10.162, 5.998, 16.023], [7.286, 1.427, 11.687], [5.582, 2.503, 12.614], [5.487, 0.373, 15.286], [7.308, 2.336, 16.104], [10.016, 7.778, 14.987], [5.109, 4.648, 13.869], [2.806, 2.674, 17.88], [0.827, 1.359, 13.165], [5.544, 4.799, 15.924], [4.208, 2.047, 9.986], [6.753, 4.056, 18.435], [6.657, 8.38, 14.364], [1.742, 8.717, 14.504], [3.41, 8.552, 13.169], [4.8, 6.694, 15.881], [3.845, 1.727, 14.314], [8.796, 7.836, 18.101], [3.233, 9.118, 16.102]]}, "notes_on_the_results": {"known_limit": "Where our DFT code holds a lanthanide's 4f shell in the core, it uses pslibrary's PAW files with an added f projector. That projector was set by agreement with VASP, so a repeat in VASP isn't wholly independent. "}, "run_times": ["melt and quench of 2 cells with the learned potential PET-MAD, 64 runs (166 atoms): 2,069 to 6,482 s each on 4 vCPUs (AMD EPYC, Intel Xeon).", "r²SCAN relaxation in our DFT code, 128 runs (166 atoms): 449 to 12,205 s each on 16 vCPUs (AMD EPYC, Intel Xeon).", "HSE06 single point in our DFT code, 3 runs (166 atoms): 586 to 864 s each on 16 vCPUs (AMD EPYC, Intel Xeon)."]}